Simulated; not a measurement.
{"formula": "ZnO", "crystal": "ZnO", "space_group": "P6_3mc", "property": "how much a point defect lowers the lattice thermal conductivity", "of": {"defect": "Ce on Zn's site", "site": "2b (0.3333, 0.6667, -0.0003)", "charge": 2, "unpaired_electrons": 0, "guest's_distance_from_that_site_in_r²SCAN_Å": 0.19, "masses_amu": {"Ce": 140.1, "Zn": 65.4}, "1e20_per_cm3_as_percent_of_the_atoms": 0.12}, "series": ["Defects on Zn's site in ZnO, at a charge of +2, as scatterers of heat", "Ce on Zn's site in ZnO, at each charge, as a scatterer of heat", "Ce on Zn's site in different crystals, at a charge of +2, as a scatterer of heat"], "method": {"programs": "VASP 6.6.1 for the forces, phono3py 4.13 for three-phonon scattering and the Boltzmann equation, FourPhonon 1.3 for four-phonon scattering, and our own scripts for the sum over the three lowest branches, isotope scattering (by Tamura's formula), relaxations, force constants and T-matrix", "steps": ["The defect's spin and starting structure were taken from a separate search of ours in VASP, among several structures. By that search's energies in r²SCAN, set against HSE06's band edges, this is its stable charge for Fermi levels from 0 to 1.66 eV above the valence-band top, in a gap of 2.54 eV.", "It was relaxed in r²SCAN in supercells of 72 and 192 sites, and from r²SCAN's structure in HSE06 and in PBEsol in 72, each at that method's own lattice constants, in a uniform background charge. Since one k-point can distort a defect in the small supercell, r²SCAN relaxed it there with 3 symmetric ones, and the force that one alone then leaves was taken out of the other two methods' relaxations. Its distances and stretching constants are given for the large supercell in r²SCAN, and for the small one in the other two.", "In each of those, force constants were calculated for the guest and its first neighbours, and for any far-moved or spin-bearing atoms and their neighbours, by moves of ±0.02 Å, with symmetry used for equivalent atoms. In r²SCAN's small supercell that was done for the nearest 18 atoms, out to about the second neighbours, and every method takes the outer ones' part from there. HSE06 and PBEsol take the change from the small supercell to the large one from r²SCAN. Further out, to about 9 Å, the change in the force constants comes from the defect's strain and the pure crystal's third-order constants.", "Each phonon's rate of scattering is the T-matrix's, which holds to all orders for one defect in an endless crystal (after Mingo and others, 2010). It's averaged over the defect's orientations, multiplied by the concentration, and added to the phonon's other rates. A rate that is given for a frequency is a weighted mean over the phonons within about 12% of it, each scaled to it as the fourth power (or within about 20% and as the square, for the pure crystal's). So near a sharp resonance it can be far from the rate at that very frequency. Mass and bonds interfere, so their separate parts don't add up to the whole. A resonance here is a frequency at which one scattering channel's phase shift rises through an odd multiple of π/2, where that channel scatters as strongly as it can. It may be sharp or very broad, and is counted only if the shift goes on by at least 0.1π before it falls back. The shifts are found with the crystal's spectrum smoothed over about 0.2% of its highest frequency, so a resonance that needs a sharper feature of that spectrum, such as a flat band's edge, isn't counted. In 200 tests on coarser grids of frequencies and wavevectors, 96% gave the same result within 3%. In the others the lowest resonance moved by up to 60%, or was found on only one grid.", "The pure crystal was relaxed in each method, at 0 K and with no thermal expansion. HSE06's was relaxed in r²SCAN with the hybrid's change in the forces and stress added, as found in a supercell of 72 atoms.", "Its harmonic force constants come from moving each atom by ±0.02 Å, in r²SCAN in a supercell of 192 atoms. HSE06's and PBEsol's are those, plus the method's own difference from r²SCAN in 72 atoms. Each supercell has one k-point, away from Γ, and a cutoff of 420 eV. The dipoles' long-range part has VASP's Born charges in PBEsol, and the electronic permittivity in r²SCAN from our DFT code. It's multiplied by 1.09 in HSE06 and 0.88 in PBEsol, as fitted to their distant force constants.", "Its third- and fourth-order constants were fitted to the forces in small, randomly shaken supercells, in r²SCAN and in PBEsol. HSE06 has no fit of its own. It takes r²SCAN's, with the third order multiplied by 0.94, the ratio of the two methods' cubic forces in one shaken supercell.", "The conductivity is the lattice's alone, with three-phonon, four-phonon and natural isotope scattering, and is a mean over directions unless one is named. Relaxation times were summed over a mesh of 10,625 wavevectors, except in the three lowest branches, which our own script summed over 6,000 distinct ones that crowd towards Γ. There the three- and four-phonon rates are interpolated, with the three-phonon ones near Γ calculated on meshes two and four times as fine. For longer waves than were calculated, both are taken to fall as the square of the frequency. What the full solution of the Boltzmann equation adds to the relaxation times' result was taken from a mesh of 2,025 wavevectors, and the tunnelling between branches was added."], "known_error": "This method missed our pass mark against measurements at 300 K. For 11 impurities that give few free carriers, r²SCAN's added thermal resistivity is typically off by a factor of 1.6, either way, where the mark was 1.5. The worst three are off by 2.5 to 3, and the conductivity itself typically by 22%. Of 21 pairs of their samples that differ clearly, 15 are in the right order. A twelfth impurity gave no result. No oxide is in that check. It's much worse for dopants that give free carriers. For five in Si, 3C-SiC and GaN, the measured added resistivity is typically four times r²SCAN's, and can be far more, probably because the carriers' own scattering is left out. So these values aren't those of a crystal with that many free carriers. The change in the force constants is cut off beyond the nearest atoms, in every method alike. Against r²SCAN's own forces for a frozen sound wave, on ten dopants, that put the bonds' part of the scattering off by about 10% in the middle of the acoustic band, and by a typical factor of 1.5 (2.7 at worst) at the lowest frequencies tested, either way. Against published calculations of 12 defects, r²SCAN's added resistivity is within 40% for nine. For three shallow dopants it's about two to four times smaller than theirs, which we haven't explained."}, "results": {"r²SCAN": {"mean_conductivity_at_300_K_without_free_carriers_W_per_m_K": {"pure": 45.6, "1e17 per cm³": 45.5, "1e18 per cm³": 44.3, "1e19 per cm³": 37.5, "1e20 per cm³": 20.9, "1e21 per cm³": 6.68}, "defects_per_cm3_that_lower_it_by": {"a tenth": 4.4e+18, "half": 7.9e+19}, "with_1e20_defects_per_cm3": {"fall_at_300_K_percent": 54, "added_thermal_resistivity_at_300_K_m_K_per_kW": 26, "conductivity_at_300_K_with_part_of_the_scattering_W_per_m_K": {"the change of mass alone": 34.4, "the change of the bonds alone": 23.5}, "other_conductivities_W_per_m_K": {"across c, at 300 K": {"pure": 44.1, "with_defects": 20.5}, "along c, at 300 K": {"pure": 48.6, "with_defects": 21.8}, "at 200 K": {"pure": 77.9, "with_defects": 27.4}, "at 400 K": {"pure": 31.5, "with_defects": 16.9}, "at 600 K": {"pure": 18.9, "with_defects": 12.0}, "with boundaries that limit free paths to 20 nm, at 300 K": {"pure": 11.0, "with_defects": 8.22}, "with boundaries that limit free paths to 100 nm, at 300 K": {"pure": 22.2, "with_defects": 13.0}, "with boundaries that limit free paths to 1000 nm, at 300 K": {"pure": 36.3, "with_defects": 17.0}}, "below_which_half_of_the_heat_is_carried_by_relaxation_times_at_300_K": {"frequency_THz": {"pure": 2.4}, "free_path_nm": {"pure": 98}}, "mean_scattering_rates_of_phonons_at_300_K_per_ns": {"1.5 THz": {"by_the_defects": 150, "by_their_mass_alone": 2.1, "by_their_bonds_alone": 39, "in_the_pure_crystal": 14}, "2 THz": {"by_the_defects": 120, "by_their_mass_alone": 13, "by_their_bonds_alone": 110, "in_the_pure_crystal": 22}, "3 THz": {"by_the_defects": 77, "by_their_mass_alone": 27, "by_their_bonds_alone": 76, "in_the_pure_crystal": 72}, "4 THz": {"by_the_defects": 61, "by_their_mass_alone": 20, "by_their_bonds_alone": 54, "in_the_pure_crystal": 120}}}, "lowest_resonance": {"frequency_THz": 1.5}, "the_guest's_neighbours": [{"to": "3 O", "distance_Å": 2.13, "stretching_constant_eV_per_Å2": 10.2}, {"to": "1 O", "distance_Å": 2.19, "stretching_constant_eV_per_Å2": 7.8}], "Zn's_neighbours_in_the_pure_crystal": [{"to": "3 O", "distance_Å": 1.97, "stretching_constant_eV_per_Å2": 6.0}, {"to": "1 O", "distance_Å": 1.98, "stretching_constant_eV_per_Å2": 5.6}], "principal_stiffnesses_against_moving_that_atom_alone_eV_per_Å2": {"Ce": [14.5, 20.4, 20.4], "Zn in the pure crystal": [10.8, 11.5, 11.5]}}, "HSE06": {"mean_conductivity_at_300_K_without_free_carriers_W_per_m_K": {"pure": 51.5, "1e17 per cm³": 51.4, "1e18 per cm³": 49.9, "1e19 per cm³": 41.6, "1e20 per cm³": 22.9, "1e21 per cm³": 7.66}, "defects_per_cm3_that_lower_it_by": {"a tenth": 3.9e+18, "half": 7.2e+19}, "with_1e20_defects_per_cm3": {"fall_at_300_K_percent": 56, "added_thermal_resistivity_at_300_K_m_K_per_kW": 24, "conductivity_at_300_K_with_part_of_the_scattering_W_per_m_K": {"the change of mass alone": 38.3, "the change of the bonds alone": 26.6}, "other_conductivities_W_per_m_K": {"across c, at 300 K": {"pure": 50.4, "with_defects": 22.9}, "along c, at 300 K": {"pure": 53.7, "with_defects": 22.8}, "at 200 K": {"pure": 88.8, "with_defects": 30.4}, "at 400 K": {"pure": 35.4, "with_defects": 18.4}, "at 600 K": {"pure": 21.1, "with_defects": 13.1}, "with boundaries that limit free paths to 20 nm, at 300 K": {"pure": 11.0, "with_defects": 8.16}, "with boundaries that limit free paths to 100 nm, at 300 K": {"pure": 22.6, "with_defects": 13.0}, "with boundaries that limit free paths to 1000 nm, at 300 K": {"pure": 39.1, "with_defects": 17.6}}, "below_which_half_of_the_heat_is_carried_by_relaxation_times_at_300_K": {"frequency_THz": {"pure": 2.3}, "free_path_nm": {"pure": 140}}, "mean_scattering_rates_of_phonons_at_300_K_per_ns": {"1.5 THz": {"by_the_defects": 130, "by_their_mass_alone": 1.8, "by_their_bonds_alone": 61, "in_the_pure_crystal": 11}, "2 THz": {"by_the_defects": 140, "by_their_mass_alone": 10, "by_their_bonds_alone": 74, "in_the_pure_crystal": 18}, "3 THz": {"by_the_defects": 74, "by_their_mass_alone": 37, "by_their_bonds_alone": 76, "in_the_pure_crystal": 66}, "4 THz": {"by_the_defects": 70, "by_their_mass_alone": 24, "by_their_bonds_alone": 62, "in_the_pure_crystal": 130}}}, "lowest_resonance": {"frequency_THz": 1.4}, "the_guest's_neighbours": [{"to": "3 O", "distance_Å": 2.09, "stretching_constant_eV_per_Å2": 10.9}, {"to": "1 O", "distance_Å": 2.15, "stretching_constant_eV_per_Å2": 8.4}], "Zn's_neighbours_in_the_pure_crystal": [{"to": "3 O", "distance_Å": 1.98, "stretching_constant_eV_per_Å2": 5.6}, {"to": "1 O", "distance_Å": 1.99, "stretching_constant_eV_per_Å2": 5.2}], "principal_stiffnesses_against_moving_that_atom_alone_eV_per_Å2": {"Ce": [15.9, 22.1, 22.1], "Zn in the pure crystal": [10.6, 11.4, 11.4]}}, "PBEsol": {"mean_conductivity_at_300_K_without_free_carriers_W_per_m_K": {"pure": 44.0, "1e17 per cm³": 43.8, "1e18 per cm³": 42.7, "1e19 per cm³": 36.1, "1e20 per cm³": 20.3, "1e21 per cm³": 6.65}, "defects_per_cm3_that_lower_it_by": {"a tenth": 4.3e+18, "half": 8.1e+19}, "with_1e20_defects_per_cm3": {"fall_at_300_K_percent": 54, "added_thermal_resistivity_at_300_K_m_K_per_kW": 26, "conductivity_at_300_K_with_part_of_the_scattering_W_per_m_K": {"the change of mass alone": 33.2, "the change of the bonds alone": 23.0}, "other_conductivities_W_per_m_K": {"across c, at 300 K": {"pure": 42.8, "with_defects": 20.1}, "along c, at 300 K": {"pure": 46.3, "with_defects": 20.9}, "at 200 K": {"pure": 75.2, "with_defects": 26.8}, "at 400 K": {"pure": 30.4, "with_defects": 16.3}, "at 600 K": {"pure": 17.9, "with_defects": 11.5}, "with boundaries that limit free paths to 20 nm, at 300 K": {"pure": 10.4, "with_defects": 7.76}, "with boundaries that limit free paths to 100 nm, at 300 K": {"pure": 20.8, "with_defects": 12.3}, "with boundaries that limit free paths to 1000 nm, at 300 K": {"pure": 34.5, "with_defects": 16.4}}, "below_which_half_of_the_heat_is_carried_by_relaxation_times_at_300_K": {"frequency_THz": {"pure": 2.2}, "free_path_nm": {"pure": 110}}, "mean_scattering_rates_of_phonons_at_300_K_per_ns": {"1.5 THz": {"by_the_defects": 120, "by_their_mass_alone": 2.4, "by_their_bonds_alone": 52, "in_the_pure_crystal": 13}, "2 THz": {"by_the_defects": 110, "by_their_mass_alone": 16, "by_their_bonds_alone": 86, "in_the_pure_crystal": 22}, "3 THz": {"by_the_defects": 74, "by_their_mass_alone": 25, "by_their_bonds_alone": 71, "in_the_pure_crystal": 77}, "4 THz": {"by_the_defects": 53, "by_their_mass_alone": 18, "by_their_bonds_alone": 47, "in_the_pure_crystal": 120}}}, "lowest_resonance": {"frequency_THz": 1.4}, "the_guest's_neighbours": [{"to": "3 O", "distance_Å": 2.12, "stretching_constant_eV_per_Å2": 10.3}, {"to": "1 O", "distance_Å": 2.18, "stretching_constant_eV_per_Å2": 7.6}], "Zn's_neighbours_in_the_pure_crystal": [{"to": "4 O", "distance_Å": 1.97, "stretching_constant_eV_per_Å2": 5.6}], "principal_stiffnesses_against_moving_that_atom_alone_eV_per_Å2": {"Ce": [13.6, 19.9, 19.9], "Zn in the pure crystal": [10.4, 10.9, 10.9]}}}, "agreement": "At 300 K, 1e20 of these defects per cm³ lower the mean conductivity by 54% in r²SCAN, 56% in HSE06 and 54% in PBEsol. So the methods agree closely on the added resistivity, whose largest value is 1.09 times the smallest. Beside that of the Zn that it replaces, the guest's mean stiffness is 64% higher in r²SCAN, 79% higher in HSE06 and 66% higher in PBEsol. In every method the change of the bonds alone scatters more than that of mass. The lowest resonance is at 1.5 THz in r²SCAN, 1.4 THz in HSE06 and 1.4 THz in PBEsol.", "structure": {"host": {"cell_in_Å": {"r²SCAN": {"a": 3.241, "c": 5.22}, "HSE06": {"a": 3.255, "c": 5.244}, "PBEsol": {"a": 3.236, "c": 5.225}}, "sites_in_r²SCAN": [["Zn", "2b", 0.3333, 0.6667, -0.0003], ["O", "2b", 0.3333, 0.6667, 0.3793]], "starting_structure": "a measured one from the Crystallography Open Database"}, "the_guest's_place_in_r²SCAN_as_fractions_of_the_cell": [0.333, 0.666, 0.962], "nearby_atoms_in_r²SCAN_in_Å_from_the_guest_with_x_along_a_and_y_in_the_plane_of_a_and_b": [["Ce", 0.0, 0.0, 0.0], ["O", 1.79, -1.03, -0.48], ["O", 0.0, 2.07, -0.48], ["O", -1.79, -1.04, -0.48], ["O", 0.0, 0.0, 2.19], ["O", 0.0, 0.0, -2.77], ["Zn", 1.73, -1.0, -2.54], ["Zn", 0.0, 1.99, -2.54], ["Zn", -1.73, -1.0, -2.54], ["Zn", -1.68, -2.93, 0.22], ["Zn", -1.7, 2.92, 0.22], ["Zn", 1.68, -2.93, 0.22], ["Zn", 3.38, 0.01, 0.22], ["Zn", 1.7, 2.92, 0.22], ["Zn", -3.38, 0.01, 0.22], ["Zn", 1.66, -0.96, 2.89], ["Zn", 0.0, 1.92, 2.89], ["Zn", -1.66, -0.96, 2.89]]}, "notes": {"on all the methods": ["These values are for this defect alone, spread at random, with no clusters or precipitates. The higher concentrations may be far more than the crystal can dissolve.", "A charged defect comes with free carriers or with other defects that balance its charge, and their own scattering is left out, as is any heat that carriers conduct. For a shallow dopant, the free carriers can scatter more than the dopant does.", "The charge's pull on the ions is included only within the supercell. In 16 tests in r²SCAN, carrying it on to 11 Å by Coulomb's law typically raised the added resistivity by about 10% (from −4 to +21%), so it's probably a little low here, unless other charges screen that pull. The rates at the lowest frequencies typically rose by half, and at most nearly threefold, while some others fell. In 56 more tests it moved the lowest resonance by over 10% in about a tenth, and at most by a factor of two.", "Spin–orbit coupling is left out.", "In r²SCAN, the added resistivity at 1e20 per cm³ changes by 3.9% without the finest mesh of wavevectors, by relaxation times, and by 10% if the second neighbours' own force constants come from the strain alone.", "The pure crystal's own force constants and scattering rates were calculated once beforehand, in 715 core-hours, which the runs below leave out.", "VASP prints its BRMIX warning once in a charged cell's first, rough run, since that starts from neutral atoms' density. That one is harmless."]}, "run_times": ["r²SCAN relaxation in VASP, 6 runs (72 to 192 atoms): 835 to 4,420 s each on 32 vCPUs (AMD EPYC, Intel Xeon).", "r²SCAN relaxation in VASP (72 atoms): 403 s on 16 vCPUs (AMD EPYC).", "r²SCAN force constants in VASP, 2 runs (72 atoms): 2,733 to 4,507 s each on 16 vCPUs (AMD EPYC, Intel Xeon).", "the change in the force constants, and the supercell's stability, 8 runs: 1 to 2 s each on 4 vCPUs (AMD EPYC).", "r²SCAN force constants in VASP, 3 runs (192 atoms): 4,419 to 4,814 s each on 32 vCPUs (AMD EPYC, Intel Xeon).", "the T-matrix, and the Boltzmann equation in phono3py, 3 runs: 210 to 269 s each on 16 vCPUs (AMD EPYC).", "the scattering's phase shifts, for any resonances, 3 runs: 95 to 116 s each on 16 vCPUs (AMD EPYC).", "HSE06 relaxation in VASP, 2 runs (72 atoms): 739 to 1,599 s each on 32 vCPUs (AMD EPYC).", "HSE06 force constants in VASP, 3 runs (72 atoms): 1,705 to 2,382 s each on 32 vCPUs (AMD EPYC, Intel Xeon).", "PBEsol relaxation in VASP (72 atoms): 573 s on 16 vCPUs (AMD EPYC).", "PBEsol force constants in VASP (72 atoms): 1,244 s on 16 vCPUs (AMD EPYC)."]}